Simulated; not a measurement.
{"formula": "MoCoZn2", "space_group": "P4mm", "property": "magnetic ground state among collinear orders", "method": {"name": "r²SCAN", "program": "dft", "known_error": "On metals of V to Ni other than oxides and halides in our tests, it told rightly whether a magnet has a net moment or is an antiferromagnet in 82 of 96, made strong magnets' net moments 14% too large on average, and gave moments to 13 of 22 that have no magnetic order. Its competing phases and elements may have used any of our builds. Put on one zero, their energies agreed within 0.13 meV per atom in nine of ten, but about one magnetic run in fifty ended in another state."}, "notes": ["The moments are spins alone, and a site's is that within a sphere whose radius is about 0.4 of its atom's shortest bond.", "r²SCAN puts the magnetic metals Cr, Fe and Co too low in energy beside many of their compounds, so one that has been made can seem unstable, most of all where that element is among its competing phases.", "Plain r²SCAN's moments in the antiferromagnetic metals that we tested were about right where the measured ones are large, but 1 to 2 μB too high where those are about 2 μB or less. Plain r²SCAN also gives moments, small or large, to many metals that have no magnetic order."], "caution": "Some of these results are doubtful; see the notes after them.", "structure": {"cell": {"a": 2.772, "c": 6.941}, "sites": [["Mo", "1a", 0, 0, 0], ["Co", "1b", 0.5, 0.5, 0.2371], ["Zn", "1a", 0, 0, 0.4634], ["Zn", "1b", 0.5, 0.5, 0.7196]], "relaxed_in": "r²SCAN", "starting_structure": "a calculated one from the Alexandria database"}, "values": {"magnetic_order": "antiferromagnetic", "kind_of_order_is_decided_in_this_method": true, "net_moment_μB_per_formula_unit": 0.0, "site_moments_μB": {"Co": [1.44, -1.44]}, "list_of_orders": [{"order": "the ground state's order (spins opposed in all of the Co–Co pairs at 2.79 Å, none at 3.95 Å and none at 6.87 Å)", "energy_meV_per_magnetic_atom": -106}, {"order": "spins opposed in all of the Co–Co pairs at 2.79 Å, none at 3.95 Å and half at 6.87 Å", "energy_meV_per_magnetic_atom": -89}, {"order": "spins opposed in all of the Co–Co pairs at 2.79 Å, none at 3.95 Å and all at 6.87 Å", "energy_meV_per_magnetic_atom": -89}, {"order": "spins opposed in half of the Co–Co pairs at 2.79 Å, half at 3.95 Å and none at 6.87 Å", "energy_meV_per_magnetic_atom": -33}, {"order": "parallel spins", "energy_meV_per_magnetic_atom": 0}]}, "ground_state": {"method": "r²SCAN", "program": "dft", "energy_above_hull_meV_per_atom": 67}, "notes_on_the_results": {"notes": ["By their coarse meshes of k-points, the list's energies can be several meV off.", "Spins are opposed in all of the Co–Co pairs at 2.77 Å and in none at 3.92 Å. The spins form alternating (110) layers, 2.0 Å apart.", "This is the lowest state found from ten collinear starts. The list's distances and energies, per Co, are from rougher runs with fewer k-points, on the structure relaxed from parallel spins. With the two compared states relaxed and with the full k-points, this state lies 109 meV per Co below parallel spins. The list leaves out further states, from −33 up."]}}